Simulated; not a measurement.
{"formula": "CdCr2O4", "space_group": "Fd-3m", "property": "relaxed structure and ground state", "method": {"name": "optB88-vdW", "program": "VASP 6.6.1", "in_general": "The crystal is relaxed with density functional theory in VASP, a plane-wave PAW code, using optB88-vdW, a nonlocal van der Waals functional, with spin. DFT starts from a learned potential's guess (PET-MAD or PET-OMat) where that lies near the starting structure, and from the starting structure too where the guess goes far. A few collinear magnetic orders are tried wherever a moment survives, and the relaxation keeps the starting symmetry unless such an order lowers it. All this is at 0 K, for perfectly ordered crystals, without zero-point energy, spin–orbit coupling or a Hubbard U. VASP gives the energies, forces and stresses, and our own optimiser moves the atoms and the cell, with the stress corrected for the finite cutoff.", "caveats": ["This functional's exchange is a GGA's, which makes a magnetic insulator's gap far too narrow, or closes it. In our test rev-vdW-DF2 gave NiCl₂ 1.0 eV, where HSE06 gave 4.2."]}, "notes": ["This functional's exchange is a GGA's, which makes a magnetic insulator's gap far too narrow, or closes it. In our test rev-vdW-DF2 gave NiCl₂ 1.0 eV, where HSE06 gave 4.2."], "structure": {"origin_choice": 2, "cell": {"a": 8.643}, "sites": [["Cd", "8a", 0.125, 0.125, 0.125], ["Cr", "16d", 0.5, 0.5, 0.5], ["O", "32e", 0.2686, 0.2686, 0.2686]], "relaxed_in": "optB88-vdW", "starting_structure": "a measured one from the Crystallography Open Database", "before_relaxation": {"space_group": "Fd-3m", "origin_choice": 2, "cell": {"a": 8.596}, "sites": [["Cd", "8a", 0.125, 0.125, 0.125], ["Cr", "16d", 0.5, 0.5, 0.5], ["O", "32e", 0.2646, 0.2646, 0.2646]]}}, "values": {"volume_Å3_per_atom": 11.53, "density_g_per_cm3": 5.77, "formation_energy_eV_per_atom": -1.972, "band_gap_eV": 1.36, "least_direct_gap_eV": 1.51, "magnetic_order": "antiferromagnetic", "net_spin_moment_μB_per_formula_unit": 0.0, "largest_atomic_spin_moment_μB": 2.38}, "measured": ["Measured at an unlisted temperature: a = 8.596 Å (Raccah et al., Journal of Applied Physics, 1966; COD 9012052). The relaxed volume is 1.6% larger. In the measured cell, the relaxed fractional coordinates put every atom within 0.06 Å of its measured place."], "notes_on_the_results": {"notes": ["Relaxed CdCr₂O₄: space group Fd-3m, 14 atoms in the primitive cell, 11.53 Å³ per atom, 5.77 g/cm³", "Neighbours: Cd has 4 O at 2.15 Å [CdO₄ tetrahedron]. Cr has 6 O at 2.01 Å [CrO₆ octahedron, angles 80 to 100°]. O has 3 Cr at 2.01 Å and 1 Cd at 2.15 Å. The shortest Cr–Cr distance is 3.06 Å, Cd–Cr 3.58 Å and Cd–Cd 3.74 Å.", "Formation energy: −1.972 eV per atom, from hcp Cd (space group P6_3/mmc), antiferromagnetic bcc Cr (space group Im-3m) and O₂ molecules.", "Magnetism: antiferromagnetic, with no net moment. Spins are opposed in 2/3 of the Cr–Cr pairs at 3.06 Å. The spins form (210) layers 1.0 Å apart, two up and two down. The moments within atomic spheres, whose radii are about 0.4 of each atom's shortest bond and so grow with it, are Cr ±2.38 μB.", "This is the lowest state found from six collinear starts. On the structure relaxed from parallel spins, rougher runs with fewer k-points give the states these energies in meV per Cr, by the share of Cr–Cr pairs that are opposed: this order (2/3 at 3.06 Å and 1/3 at 5.30 Å), −13.6; 2/3 at 3.06 Å and 2/3 at 5.30 Å, −9.0; 1/3 at 3.06 Å and 2/3 at 5.30 Å, −8.1; half at 3.06 Å and half at 5.30 Å, −7.0; parallel, 0. With each relaxed and with the full k-points, this state lies 16.3 meV per Cr below parallel spins. The list leaves out the state without moments, which lies at +1500.", "This order strains the crystal by up to 0.5% and shifts atoms by up to 0.01 Å, which is averaged out in the structure above.", "Band gap (optB88-vdW): 1.36 eV, indirect. The least direct gap is 1.51 eV. That is in the zone of the magnetic cell, which is twice as large as the crystal's primitive cell and folds its bands."]}, "run_times": {"this_calculation": ["VASP, optB88-vdW single point, 8 runs (14 atoms): from 32 s (3×3×3 k-mesh, light settings) to 1.9 min (128 k-points, spin-polarised) on 16 vCPUs, summing to 9.1 min.", "VASP, optB88-vdW single point, 3 runs (28 atoms, spin-polarised): from 2.3 min (16 k-points, light settings) to 4.5 min (64 k-points) on 32 vCPUs, summing to 10 min.", "The learned potential PET-OMat, finite-difference Hessian to precondition DFT's relaxation, 2 runs: 9 s (14 atoms) and 9 s (28 atoms) on 4 vCPUs (Intel Xeon).", "VASP, optB88-vdW relaxation (14 atoms, 3×3×3 k-mesh, spin-polarised, 4 steps): 2.2 min on 16 vCPUs (AMD EPYC).", "VASP, optB88-vdW relaxation (28 atoms, 3×3×3 k-mesh, spin-polarised, 4 steps): 9.4 min on 32 vCPUs (AMD EPYC).", "VASP, optB88-vdW single point with band energies (28 atoms, 64 k-points, bands at 55 k-points, spin-polarised): 16 min on 32 vCPUs (Intel Xeon).", "Together these used 22 vCPU-hours."]}}